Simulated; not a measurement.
{"formula": "C3H16Cd2N2O14S3", "space_group": "P-1", "property": "refractive index and optical absorption", "method": {"name": "r²SCAN+rVV10 by independent particles, moved to HSE06's gap, without excitons, local fields, phonons or spin–orbit coupling", "program": "dft", "known_error": "In our tests on 54 crystals with direct gaps over 1.2 eV, it missed the refractive index measured below the gap by 3% on average, while Abbe numbers were about a quarter too high, and absorption near the edge was often only half the measured."}, "notes": ["Local fields would lower the index and the absorption most for light polarised perpendicular to its layers. In our tests on four layered semiconductors, that index less the one within the layers was 0.2 to 0.6 too high, so a large birefringence may be half the real one, and a small one many times too small or of the wrong sign.", "The onsets share the error of HSE06's gap. In our tests on 19 crystals other than halides to which it gave over 6 eV, HSE06 missed the measured gap, mostly an edge of absorption, by 0.65 eV on average, and was usually too narrow.", "The remaining notes are on the crystal's structure and ground state.", "The gap in r²SCAN+rVV10 is typically 20 to 30% too narrow, by our tests."], "values": {"refractive_index_at_long_wavelengths": 1.61, "electronic_permittivity": 2.59, "refractive_index_at_589_nm": 1.62, "refractive_index_at_589_nm_by_polarisation": {"at 29° from a": 1.61, "at 48° from c": 1.62, "at 52° from c": 1.62}, "birefringence_at_long_wavelengths": 0.013, "birefringence_at_589_nm": 0.013, "abbe_number": 77, "onset_of_direct_absorption_at_1_per_μm_eV": 7.03, "onset_above_band_gap_eV": 0.8, "onset_of_direct_absorption_at_10_per_μm_eV": 7.97, "direct_absorption_at_589_nm_per_μm": 0, "efficiency_of_an_ideal_solar_cell_0.5_μm_thick_by_direct_absorption_percent": 0.0}, "structure": {"cell": {"a": 8.183, "b": 8.587, "c": 11.136, "alpha": 83.98, "beta": 73.14, "gamma": 75.34}, "sites": [["N", "2i", 0.1391, 0.3105, 0.217], ["N", "2i", 0.3226, 0.2518, 0.8043], ["H", "2i", 0.022, 0.3659, 0.1973], ["H", "2i", 0.0506, 0.8663, 0.1083], ["H", "2i", 0.0941, -0.0048, 0.8063], ["H", "2i", 0.1636, 0.3843, 0.2729], ["H", "2i", 0.1097, 0.1936, 0.0158], ["H", "2i", 0.1233, 0.2065, 0.2702], ["H", "2i", 0.2142, 0.2324, 0.7842], ["H", "2i", 0.283, 0.3891, 0.0448], ["H", "2i", 0.2894, 0.6913, 0.126], ["H", "2i", 0.2494, 0.0389, 0.0799], ["H", "2i", 0.2871, 0.3678, 0.8357], ["H", "2i", 0.3851, 0.5733, 0.2153], ["H", "2i", 0.4038, 0.23, 0.1214], ["H", "2i", 0.4217, 0.2447, 0.7214], ["H", "2i", 0.3791, 0.011, 0.8623], ["H", "2i", 0.5052, 0.1289, 0.8999], ["Cd", "2i", 0.0499, 0.786, 0.3676], ["Cd", "2i", 0.4518, 0.7238, 0.6062], ["C", "2i", 0.28, 0.2752, 0.0978], ["C", "2i", 0.2428, 0.1535, 0.0264], ["C", "2i", 0.3734, 0.1259, 0.8979], ["S", "2i", 0.1999, 0.5027, 0.5578], ["S", "2i", 0.2578, 0.6863, 0.8745], ["S", "2i", 0.3053, 1.0021, 0.4182], ["O", "2i", 0.0384, 0.1119, 0.8112], ["O", "2i", 0.084, 0.4111, 0.6485], ["O", "2i", 0.1003, 0.671, 0.5457], ["O", "2i", 0.1477, 0.5685, 0.9039], ["O", "2i", 0.1628, 1.0056, 0.3588], ["O", "2i", 0.2048, 0.8062, 0.776], ["O", "2i", 0.2319, 0.0627, 0.5464], ["O", "2i", 0.2375, 0.7746, 0.9874], ["O", "2i", 0.2984, 0.6742, 0.2125], ["O", "2i", 0.2674, 0.4283, 0.4331], ["O", "2i", 0.3492, 0.5015, 0.6082], ["O", "2i", 0.4224, 0.0995, 0.3368], ["O", "2i", 0.4072, 0.8317, 0.4244], ["O", "2i", 0.4451, 0.6063, 0.8205]], "relaxed_in": "r²SCAN+rVV10", "starting_structure": "a measured one from the Crystallography Open Database"}, "ground_state": {"method": "r²SCAN+rVV10", "program": "dft", "energy_above_hull_meV_per_atom": 69, "magnetic_order": "none"}, "notes_on_the_results": {"notes": ["Every transition is moved up by 1.30 eV, which makes the least direct gap 6.27 eV, as in HSE06. The band gap in HSE06 is 6.23 eV, and without phonons nothing is absorbed between the two.", "The transition across r²SCAN+rVV10's least direct gap, at Γ, is forbidden or nearly so: its Kane energy 2|p|²/m is under 0.01 eV. The first transition at that point whose mean Kane energy is 1 eV or more lies 1.70 eV higher.", "Direct absorption that is under 1 per μm, but can still matter in a thick piece, begins at the least direct gap of 6.27 eV.", "Some polarisation reaches 1 per μm at 6.91 eV, and at 7.30 eV all of them do, a spread of 0.39 eV. The first polarisation lies at 31° from b and the last at 51° from c, 68° apart.", "Up to 13 eV, the mean ε₂, smoothed by 0.1 eV, has a peak of 2.7 at 11.7 eV."]}, "run_times": {"this_property": ["HSE06 single point with band energies (80 atoms, 12 k-points, bands at 7 k-points): 56 s on 32 vCPUs (AMD EPYC).", "r²SCAN+rVV10 single point with independent-particle optics (80 atoms, 32 k-points, 363 bands, k·p interpolation between the k-points): 99 s on 16 vCPUs (AMD EPYC).", "r²SCAN+rVV10 single point with independent-particle optics (80 atoms, 32 k-points, 1 k-point for the optics, 125 empty bands): 71 s on 16 vCPUs (AMD EPYC).", "Together these used 75 vCPU-minutes."]}}